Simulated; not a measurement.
{"formula": "ReI3", "space_group": "P2_1/m", "property": "point defect", "of": {"defect": "F on I's site", "site": ["I", "2e", 0.4613, 0.25, 0.5634]}, "method": {"name": "HSE06 supercell at one k-point, with the atoms held where r²SCAN+rVV10 left them after a search in PBEsol, and corrected for its size", "program": "VASP 6.6.1, with our DFT code for the band gap and the permittivities, and pydefect 0.10.1 for the correction"}, "notes": ["An electron that might trap itself beside it wasn't sought. Only the nearest neighbours are listed, so longer bonds may be left out."], "caution": "Some of these results are doubtful; see the notes after them.", "values": {"host_band_gap_eV": 1.33, "stable_charges": [0], "transition_levels": []}, "structure": {"cell": {"a": 8.826, "b": 11.366, "c": 9.31, "beta": 109.68}, "sites": [["Re", "2e", 0.1743, 0.25, 0.364], ["Re", "4f", 0.1697, 0.1411, 0.1385], ["I", "2e", 0.1546, 0.25, 0.8694], ["I", "2e", 0.4613, 0.25, 0.5634], ["I", "2e", 0.8909, 0.25, 0.3932], ["I", "4f", 0.1535, 0.5907, 0.9832], ["I", "4f", 0.1719, 0.0082, 0.3868], ["I", "4f", 0.4758, 0.0899, 0.1947]], "relaxed_in": "r²SCAN+rVV10", "starting_structure": "a calculated one from the Materials Project"}, "ground_state": {"method": "r²SCAN+rVV10", "program": "our DFT code", "energy_above_hull_meV_per_atom": 0, "magnetic_order": "none"}, "notes_on_the_results": {"notes": ["Charges from +2 to −2 were calculated, in a supercell of 48 atoms whose images lie 10.5 Å apart. There, at one mean-value k-point, away from Γ, VASP relaxed 16 defect structures with PBEsol, and then, with r²SCAN+rVV10, the best at each charge that the defect held. A relaxation stops, often at its first step in the second functional, once it is predicted to gain under 4 meV more in the first or 8 meV in the second, and that gain is counted. One that runs out of steps may have up to 50 meV left. The size correction (after Kumagai and Oba) uses a static permittivity of 6.1 to 7.9 by axis. Of three sites it is on the one that is lowest at a charge of 0, by 0.27 and 0.51 eV in PBEsol. Its other charges were started only there, and on another site its levels may differ. Of the six sites that I has, only three were calculated.", "VASP then ran HSE06 on one of the defect's structures and on the perfect cell, with the atoms held. Those are the states that were stable in r²SCAN or might become so, and the hybrid hasn't tested any other charge. The valence-band top is the perfect cell's highest level, moved by r²SCAN's step from its k-point to the true top, and the gap of 1.3 eV is HSE06's by our DFT code. These values leave out spin–orbit coupling, which narrows the ground state's gap by 0.05 eV.", "The defect is neutral at every Fermi level, with no level found in the gap. No positive state was found to be stable in the gap. No negative state was found to be stable in the gap.", "Counting from the valence-band top, the study from r²SCAN+rVV10's energies, in the same gap, has no level in the gap.", "At a charge of 0, it has 1 Re at 1.91 Å, where I had 1 Re at 2.59 Å, and lies 0.7 Å off the site.", "At a charge of 0, HSE06 leaves a force of 0.7 eV/Å, net of any in the perfect cell, on an atom, so that state might gain up to some tenths of an eV by relaxing.", "The remaining notes are on the crystal's structure and ground state.", "At its size, the gap in r²SCAN+rVV10 is typically 20 to 40% too narrow, by our tests, and can be under half the real one."], "on_the_method": {"known_error": "This sort of defect wasn't checked systematically, but donors' levels deeper than 0.1 eV were 0.3 eV from measured ones on average, and anion vacancies' 0.5 eV."}}, "run_times": {"this_property": ["Our DFT code, r²SCAN single point (24 atoms, 12 k-points): 35 s on 4 vCPUs (AMD EPYC).", "Our DFT code, r²SCAN single point (24 atoms, 48 k-points): 25 s on 16 vCPUs (AMD EPYC).", "Our DFT code, r²SCAN single point with band energies, 3 runs (24 atoms): from 20 s (24 k-points, bands at 4 k-points) to 80 s (36 k-points, bands at 71 k-points) on 16 vCPUs (AMD EPYC), summing to 2.1 min.", "Our DFT code, HSE06 single point with band energies (24 atoms, 8 k-points, bands at 3 k-points): 5.8 min on 32 vCPUs (AMD EPYC).", "Our DFT code, HSE06 single point (24 atoms, 8 k-points): 5.7 min on 32 vCPUs (AMD EPYC).", "Our DFT code, r²SCAN DFPT Γ-point phonons, permittivity and Born charges with their ground state (24 atoms, 36 k-points, further k-points of its own for the field's response): 5.8 min on 16 vCPUs (AMD EPYC).", "pydefect, finite-size charge corrections, 11 runs: 2 to 3 s each on 4 vCPUs (AMD EPYC), summing to 30 s.", "Its runs, timed or not, include those on the perfect crystal, and the semilocal search for the defect's structures."]}}